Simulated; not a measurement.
{"formula": "Ho", "space_group": "P6_3/mmc", "property": "relaxed structure and ground state", "method": {"name": "LDA", "program": "our DFT code", "in_general": "The crystal is relaxed with density functional theory in our DFT code, a plane-wave PAW code, using LDA, the local density approximation, with spin. DFT starts from a learned potential's guess (PET-MAD or PET-OMat) where that lies near the starting structure, and from the starting structure too where the guess goes far. A few collinear magnetic orders are tried wherever a moment survives, and the relaxation keeps the starting symmetry unless such an order lowers it. All this is at 0 K, for perfectly ordered crystals, without zero-point energy, spin–orbit coupling, a Hubbard U or long-range dispersion forces.", "caveats": ["Holding 4f in the core can leave false steps in formation energy against La and Lu, which keep it in the valence. We haven't measured them in LDA. A frozen 4f shell overstates the lanthanides' contraction. In our r²SCAN tests against measured cells, insulators' volumes were typically 2% too large with Pr or Nd and 1 to 2% too small with Dy to Tm, against 0.5% too large with Y, La or Lu.", "Our PAW files hold the 4f electrons of Ho in the core, as those of a trivalent ion, so its 4f moments and levels are left out unless a method treats that shell by name."]}, "notes": ["Ho is calculated as trivalent, with its 4f electrons held in the core, so their moment and levels are left out. Its PAW file is pslibrary's, regenerated by Quantum ESPRESSO 7.5's atomic code with an added f projector that was set by agreement with VASP.", "Holding 4f in the core can leave false steps in formation energy against La and Lu, which keep it in the valence. We haven't measured them in LDA. A frozen 4f shell overstates the lanthanides' contraction. In our r²SCAN tests against measured cells, insulators' volumes were typically 2% too large with Pr or Nd and 1 to 2% too small with Dy to Tm, against 0.5% too large with Y, La or Lu."], "structure": {"cell": {"a": 3.454, "c": 5.408}, "sites": [["Ho", "2c", "1/3", "2/3", 0.25]], "relaxed_in": "LDA", "starting_structure": "a measured one from the Crystallography Open Database", "before_relaxation": {"space_group": "P6_3/mmc", "cell": {"a": 3.577, "c": 5.616}, "sites": [["Ho", "2c", "1/3", "2/3", 0.25]]}}, "values": {"volume_Å3_per_atom": 27.93, "density_g_per_cm3": 9.81, "formation_energy_eV_per_atom": 0.0, "band_gap_eV": 0.0, "magnetic_order_without_4f_moments": "none"}, "measured": ["Measured at an unlisted temperature: a = 3.577 Å and c = 5.616 Å (Spedding et al., Acta Crystallographica, 1956; COD 9010994). The relaxed volume is 10.2% smaller."], "notes_on_the_results": {"notes": ["Relaxed Ho: space group P6_3/mmc, 2 atoms in the primitive cell, 27.93 Å³ per atom, 9.81 g/cm³", "Neighbours: Ho has 12 Ho (6 at 3.36 and 6 at 3.45 Å) [anticuboctahedron].", "Formation energy: 0.000 eV per atom, from hcp Ho (space group P6_3/mmc).", "Magnetism: no moments. No lower state came from starting with parallel or opposed spins. Ho's 4f moment is left out, since its 4f electrons are held in the core.", "Band gap (LDA): none, so it is a metal. The density of states at the Fermi level, averaged over about 0.1 eV, is 1.65 per eV per atom."]}, "run_times": {"this_calculation": ["Our DFT code, LDA single point, 6 runs: from 1 s (2 atoms, 1,152 k-points, light settings) to 23 s (4 atoms, 576 k-points, spin-polarised, light settings) on 4 vCPUs, summing to 53 s.", "Our DFT code, LDA relaxation, 2 runs (2 atoms): 7 s (1,764 k-points, 7 steps) and 27 s (4,332 k-points, 6 steps) on 4 vCPUs.", "Our DFT code, LDA single point with band energies (2 atoms, 1,152 k-points, bands at 300 k-points): 5 s on 4 vCPUs (Intel Xeon).", "Together these used 6.1 vCPU-minutes."]}}